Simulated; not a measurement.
{"formula": "TaNi15Sb4", "space_group": "P4/mmm", "property": "relaxed structure and formation energy", "method": {"name": "r²SCAN", "program": "dft", "known_error": "On magnetic metals in our tests, it missed measured formation enthalpies by 0.08 eV per atom and volumes by 2% on average. Its competing phases and elements may have used any of our builds. Put on one zero, their energies agreed within 0.13 meV per atom in nine of ten, but about one magnetic run in fifty ended in another state."}, "notes": ["A learned potential took the relaxation's first steps, and DFT finished it. No distortion of lower symmetry was looked for, except any that an order of spins or orbitals brings, so the crystal may be unstable against one.", "The values with spin–orbit coupling rest on a further run, with no atom moved and the spins started along c. All the others leave it out.", "The hull is built from a list of measured and predicted phases of these elements, in the same method. Most of those were relaxed by a learned potential and then loosely by DFT, which in a few left the potential's cell as it was.", "In our tests the cohesive energies of 22 transition metals missed by 0.4 eV per atom on average, and a compound carries its elements' errors in proportion.", "The states at the Fermi level are averaged over about 0.1 eV.", "A label such as Ni1 counts that element's sites, in the structure's order.", "The formation energy is relative to bcc Ta, ferromagnetic fcc Ni and rhombohedral Sb.", "Our list of phases has no other structure of this formula, so none was compared."], "caution": "Some of these results are doubtful; see the notes after them.", "structure": {"cell": {"a": 3.68, "c": 18.449}, "sites": [["Ta", "1a", 0, 0, 0], ["Ni", "1c", 0.5, 0.5, 0], ["Ni", "2e", 0, 0.5, 0.5], ["Ni", "2h", 0.5, 0.5, 0.1973], ["Ni", "2h", 0.5, 0.5, 0.3995], ["Ni", "4i", 0, 0.5, 0.0954], ["Ni", "4i", 0, 0.5, 0.2987], ["Sb", "2g", 0, 0, 0.199], ["Sb", "2g", 0, 0, 0.3994]], "relaxed_in": "r²SCAN", "before_relaxation": {"source": "a calculated one from the Alexandria database", "space_group": "P4/mmm", "cell": {"a": 3.72, "c": 18.627}, "sites": [["Ta", "1a", 0, 0, 0], ["Ni", "1c", 0.5, 0.5, 0], ["Ni", "2e", 0, 0.5, 0.5], ["Ni", "2h", 0.5, 0.5, 0.1972], ["Ni", "2h", 0.5, 0.5, 0.3995], ["Ni", "4i", 0, 0.5, 0.0954], ["Ni", "4i", 0, 0.5, 0.2988], ["Sb", "2g", 0, 0, 0.1994], ["Sb", "2g", 0, 0, 0.3994]]}}, "values": {"formation_energy_eV_per_atom": -0.134, "energy_above_hull_meV_per_atom": 36, "cohesive_energy_eV_per_atom": 4.53, "band_gap_eV": 0.0, "states_at_fermi_level_per_eV_per_atom": 0.68, "unenhanced_sommerfeld_coefficient_mJ_per_K2_per_mol_of_atoms": 1.61, "density_g_per_cm3": 10.29, "volume_Å3_per_atom": 12.49, "magnetic_order": "ferromagnetic", "kind_of_order_is_decided_in_this_method": false, "net_moment_μB_per_formula_unit": 2.31, "formation_energy_with_spin_orbit_eV_per_atom": -0.133, "band_gap_with_spin_orbit_eV": 0.0, "states_at_fermi_level_with_spin_orbit_per_eV_per_atom": 0.69, "dimensions_of_bonding": 3, "is_polar": false, "nearest_neighbours_Å": {"Ni–Ni": 2.55, "Ta–Ni": 2.55, "Ni–Sb": 2.6}, "neighbours": {"Ta": "12 Ni (8 at 2.55 and 4 at 2.60 Å) [cuboctahedron]", "Ni1": "8 Ni at 2.55 Å and 4 Ta at 2.60 Å [cuboctahedron]", "Ni2, Ni3, Ni4 and Ni6": "8 Ni at 2.60 to 2.63 Å and 4 Sb at 2.60 to 2.62 Å [cuboctahedron]", "Ni5": "2 Ta at 2.55 Å, 8 Ni (2 at 2.55, 4 at 2.60 and 2 at 2.63 Å) and 2 Sb at 2.65 Å [cuboctahedron]", "Sb1 and Sb2": "12 Ni at 2.60 to 2.65 Å [cuboctahedron]"}, "shortest_distances_of_other_pairs_Å": {"Ta–Sb": 3.67, "Ta–Ta": 3.68, "Sb–Sb": 3.68}, "lowest_mixture_of_other_formulas": [{"formula": "NiSb", "space_group": "P6_3/mmc", "share_of_atoms": 0.4, "formation_energy_eV_per_atom": -0.255, "structure_is_from": "the Materials Project"}, {"formula": "Ni", "share_of_atoms": 0.4}, {"formula": "TaNi3", "space_group": "I4/mmm", "share_of_atoms": 0.2, "formation_energy_eV_per_atom": -0.341, "structure_is_from": "the Materials Project"}], "energy_above_that_mixture_meV_per_atom": 36}, "notes_on_the_results": {"notes": ["The relaxed crystal is itself among the listed phases, one from Alexandria.", "The magnetic order is undecided, since the lowest states are too close to rank with confidence. DFT often gives a metal weak moments that the real one lacks, so this one's may not be real."]}, "run_times": {"relaxation_and_ground_state": ["The learned potential PET-OMat, first guess at the structure, which DFT may not use (20 atoms): 8 s on 4 vCPUs (AMD EPYC).", "r²SCAN single point, 36 runs: from 12 s (20 atoms, 128 k-points, light settings) to 18 min (40 atoms, 64 k-points, spin-polarised, light settings) on 4 vCPUs, summing to 67 min.", "r²SCAN single point, 40 runs (spin-polarised): from 12 s (20 atoms, 128 k-points, light settings) to 4.5 min (40 atoms, 450 k-points) on 16 vCPUs, summing to 31 min.", "r²SCAN relaxation (20 atoms, 144 k-points, spin-polarised, 4 steps): 17 s on 16 vCPUs (AMD EPYC).", "r²SCAN single point with band energies (20 atoms, 900 k-points, bands at 124 k-points, spin-polarised): 6 s on one H100 GPU.", "r²SCAN single point with density of states (20 atoms, 98 k-points, 784-point k-mesh for the density of states, spin-polarised): 2.9 min on 4 vCPUs (Intel Xeon Platinum 8375C).", "r²SCAN+SOC single point with density of states (20 atoms, 98 k-points, 784-point k-mesh for the density of states): 88 s on 16 vCPUs (AMD EPYC).", "Together these used 13 vCPU-hours and 6 s of an H100."]}}